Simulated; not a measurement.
{"formula": "PdGe", "space_group": "Pnma", "property": "relaxed structure and ground state", "method": {"name": "vdW-DF-cx", "program": "VASP 6.6.1", "in_general": "The crystal is relaxed with density functional theory in VASP, a plane-wave PAW code, using vdW-DF-cx, a nonlocal van der Waals functional, with spin. DFT starts from a learned potential's guess (PET-MAD or PET-OMat) where that lies near the starting structure, and from the starting structure too where the guess goes far. A few collinear magnetic orders are tried wherever a moment survives, and the relaxation keeps the starting symmetry unless such an order lowers it. All this is at 0 K, for perfectly ordered crystals, without zero-point energy, spin–orbit coupling or a Hubbard U. VASP gives the energies, forces and stresses, and our own optimiser moves the atoms and the cell, with the stress corrected for the finite cutoff."}, "values": {"volume_Å3_per_atom": 15.92, "density_g_per_cm3": 9.34, "formation_energy_eV_per_atom": -0.486, "band_gap_eV": 0.0, "magnetic_order": "none"}, "structure": {"cell": {"a": 5.768, "b": 3.549, "c": 6.224}, "sites": [["Pd", "4c", 0.0056, 0.25, 0.1893], ["Ge", "4c", 0.1848, 0.25, 0.5793]], "relaxed_in": "vdW-DF-cx", "starting_structure": "a measured one from the Crystallography Open Database", "before_relaxation": {"space_group": "Pnma", "cell": {"a": 5.782, "b": 3.481, "c": 6.259}, "sites": [["Pd", "4c", 0.005, 0.25, 0.188], ["Ge", "4c", 0.19, 0.25, 0.575]]}}, "measured": ["Measured at an unlisted temperature: a = 5.782 Å, b = 3.481 Å and c = 6.259 Å (Zeitschrift für Metallkunde 41, 358, 1950; COD 1541126). The relaxed volume is 1.1% larger. In the measured cell, the relaxed fractional coordinates put every atom within 0.04 Å of its measured place."], "notes_on_the_results": {"notes": ["Relaxed PdGe: space group Pnma, 8 atoms in the primitive cell, 15.92 Å³ per atom, 9.34 g/cm³", "Neighbours: Pd has 6 Ge at 2.49 to 2.64 Å and 4 Pd (2 at 2.95 and 2 at 2.98 Å). Ge has 6 Pd at 2.49 to 2.64 Å and 2 Ge at 2.94 Å.", "Formation energy: −0.486 eV per atom, from fcc Pd (space group Fm-3m) and Ge (space group Fd-3m).", "Magnetism: no moments. No lower state came from starting with parallel spins.", "Band gap (vdW-DF-cx): none, so it is a metal. Its electrons could fill whole bands, but these overlap the next by at least 1.87 eV. The density of states at the Fermi level, averaged over about 0.1 eV, is 0.27 per eV per atom."]}, "run_times": {"this_calculation": ["VASP, vdW-DF-cx single point, 4 runs (8 atoms): from 41 s (54 k-points, spin-polarised, light settings) to 1.8 min (360 k-points) on 16 vCPUs, summing to 4.8 min.", "The learned potential PET-OMat, finite-difference Hessian to precondition DFT's relaxation, 2 runs (8 atoms): 10 to 11 s each on 4 vCPUs (Intel Xeon).", "VASP, vdW-DF-cx relaxation, 2 runs (8 atoms): 4.2 min (160 k-points, 5 steps) and 5.5 min (360 k-points, 4 steps) on 16 vCPUs (Intel Xeon).", "VASP, vdW-DF-cx single point with band energies (8 atoms, 350 k-points, bands at 176 k-points): 2.7 min on 16 vCPUs (Intel Xeon).", "Together these used 4.6 vCPU-hours."]}}